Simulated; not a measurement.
{"material": "amorphous Al₀.₆Ta₀.₄O₁.₆₃N₀.₁₈ on monolayer MoTe₂", "family": "amorphous insulators on monolayer channels", "design": {"channel": "MoTe2", "host": "Al", "guest": "Ta", "share": 0.4, "nitrogen": 0.1}, "what": "one periodic stack of amorphous Al₀.₆Ta₀.₄O₁.₆₃N₀.₁₈ and monolayer MoTe₂, with two interfaces", "formula": "Al33Mo12Ta22H8N11O92Te24", "method": "A stack is periodic, with one perfect trigonal prismatic sheet of 12 formula units between the two faces of a film of the insulator. The film was melted and quenched alone by the learned potential PET-MAD, with every mass set to 25 u, and four hydrogens on each face, which extra anions balance (two H₂O in an oxide). Restraints kept it within 21 Å, the anions apart, and each hydrogen on an anion near its face. That potential, with D3's dispersion, laid the sheet on the film and set the stack's height. Then r²SCAN+rVV10 relaxed its atoms for up to about eight steps at Γ, and r²SCAN at one other k-point lined up the sheet and the film's middle by the potentials at their atoms. The insulator's edges are medians over 6 cells of the glass alone, which PET-MAD quenched and r²SCAN relaxed. They are from PBE0 with 1/ε∞ of exact exchange, in one snapshot of PET-MAD's zero-point and 300 K vibrations. The sheet is cut from the 2H crystal, as r²SCAN+rVV10 relaxes that. Its edges are the free sheet's in HSE06, each moved as spin–orbit coupling moves r²SCAN's. The code is our DFT code, but for the crystal, the spin–orbit shifts and the glass's ε∞, which are VASP's.", "check_against_measurements": {"summary": "This method failed its check, against 20 barriers for holes by photoemission on MoS₂ and WS₂ of one or more layers. A change of insulator was 1.31 eV off (root mean square), where 0.5 was allowed and predicting no change gives 1.28. The values were 1.0 eV off, and the worst, one each of TiO₂ and ZnO, 2.5 eV. Three changes of channel on silica were 0.95 eV off, against 0.57. Six conduction edges by internal photoemission were from 0.4 eV too low to 1.4 eV too high. These figures are from before hydrogen was tethered to the anions in the melt. The channel's gap, which the barrier for electrons subtracts, is unchecked, as are the density, the permittivity and the bonds.", "properties": {}}, "caveats": ["The barriers rest on the dipoles of the film's faces, which the potential and the assumed amount of hydrogen set, and the standard errors leave that out. The potential feels no long-range field, and nothing keeps a film unpolarised. So a stack's barriers are for the film's middle, between faces whose own can differ by 2 eV. An insulator that is grown on a sheet may meet it quite differently, and its screening of the sheet's gap isn't included.", "A stack has a gap if r²SCAN gives it over 0.3 eV at its one k-point. The others are averaged in, and the mean is unsound if they are the majority.", "By our own rule, a cell is partly crystallised if its cations' strongest Bragg peak is over half a perfect crystal's. Glassy ones have 0.15 to 0.4 of it, and some lie between.", "The hybrid's gaps of these glasses can miss those of real films by about 2 eV either way. Silica's is 9.9 eV against a measured 8.9 (Afanas'ev and Stesmans, 2000).", "The quick quench leaves defects in some films, such as molecules of water, or silicon with under four anions."], "this_stack": {"electron_barrier_ev": 0.845, "hole_barrier_ev": 3.21, "r2scan_gap_at_one_k_point_ev": 1.392}, "mean_of_all_stacks": {"electron_barrier_ev": 0.937, "hole_barrier_ev": 3.118, "percent_with_a_gap": 100.0}, "partly_crystallised": false, "strongest_bragg_peak_of_the_cations": 0.17, "closest_pair_across_without_hydrogen": {"atoms": "Te–O", "angstrom": 3.13}, "hydrogens_on_no_anion": 0, "oxygens_with_two_or_more_hydrogens": 0, "quench_ps": 14.4, "structure_from_learned_potential": {"lattice_angstrom": [[12.271, 0.0, 0.0], [-6.135, 10.627, 0.0], [0.0, 0.0, 25.948]], "sites_fractional": [["Mo", 0.1968, 0.6851, 0.0787], ["Te", 0.8619, 0.3503, 0.0066], ["Te", 0.8627, 0.3493, 0.1459], ["Mo", 0.3628, 0.0168, 0.0776], ["Te", 0.0306, 0.6824, 0.0081], ["Te", 0.0281, 0.6836, 0.1466], ["Mo", 0.1967, 0.1838, 0.0765], ["Te", 0.863, 0.849, 0.0071], ["Te", 0.8635, 0.8524, 0.146], ["Mo", 0.3642, 0.5169, 0.0786], ["Te", 0.0311, 0.1851, 0.0067], ["Te", 0.0289, 0.1858, 0.1439], ["Mo", 0.5309, 0.8513, 0.0782], ["Te", 0.1993, 0.5201, 0.0099], ["Te", 0.1949, 0.5156, 0.1467], ["Mo", 0.5313, 0.35, 0.0784], ["Te", 0.1968, 0.0167, 0.0075], ["Te", 0.195, 0.0169, 0.1462], ["Mo", 0.6977, 0.6836, 0.0775], ["Te", 0.3663, 0.3505, 0.0094], ["Te", 0.3623, 0.3486, 0.1469], ["Mo", 0.8628, 0.017, 0.0759], ["Te", 0.5307, 0.6832, 0.0095], ["Te", 0.5316, 0.6845, 0.1474], ["Mo", 0.6966, 0.1829, 0.0767], ["Te", 0.363, 0.8496, 0.0089], ["Te", 0.3646, 0.8515, 0.1475], ["Mo", 0.8628, 0.5164, 0.0771], ["Te", 0.5287, 0.1833, 0.0081], ["Te", 0.5308, 0.1823, 0.1467], ["Mo", 0.0294, 0.8501, 0.0768], ["Te", 0.6959, 0.5156, 0.008], ["Te", 0.6978, 0.5177, 0.1469], ["Mo", 0.0291, 0.3518, 0.076], ["Te", 0.6951, 0.0161, 0.0074], ["Te", 0.6989, 0.018, 0.1467], ["O", 0.3528, 0.1265, 0.502], ["Al", 0.6475, 0.9483, 0.8017], ["O", 0.8336, 0.5601, 0.4649], ["Al", 0.6853, 0.9223, 0.3344], ["O", 0.1727, 0.7893, 0.2767], ["O", 0.8641, 0.131, 0.4426], ["O", 0.9908, 0.0772, 0.2488], ["Ta", 0.6277, 0.2356, 0.3958], ["O", 0.43, 0.0417, 0.6754], ["N", 0.5714, 0.5333, 0.7824], ["Ta", 0.5572, 0.9707, 0.537], ["Al", 0.339, 0.7267, 0.7188], ["O", 0.2236, 0.2471, 0.5457], ["N", 0.9971, 0.9911, 0.7323], ["O", 0.2672, 0.9859, 0.5916], ["O", 0.7852, 0.4142, 0.6772], ["Ta", 0.1725, 0.8171, 0.5613], ["Al", 0.6172, 0.4888, 0.354], ["Al", 0.49, 0.7923, 0.4356], ["O", 0.7383, 0.3113, 0.7637], ["Al", 0.7144, 0.2604, 0.5295], ["O", 0.9041, 0.9483, 0.5249], ["Al", 0.3924, 0.5025, 0.8881], ["Ta", 0.0776, 0.7128, 0.7393], ["O", 0.3244, 0.4377, 0.7315], ["O", 0.0151, 0.3512, 0.4117], ["Ta", 0.8384, 0.0538, 0.5085], ["O", 0.9806, 0.6956, 0.3595], ["O", 0.2445, 0.0575, 0.6926], ["O", 0.6833, 0.1406, 0.6733], ["O", 0.4837, 0.9146, 0.4732], ["Al", 0.5454, 0.0145, 0.7017], ["Ta", 0.186, 0.5447, 0.4206], ["Al", 0.3678, 0.5285, 0.6713], ["Ta", 0.072, 0.496, 0.5358], ["N", 0.069, 0.5774, 0.4621], ["O", 0.9798, 0.5264, 0.6009], ["O", 0.4634, 0.1021, 0.4087], ["Al", 0.9302, 0.8242, 0.7013], ["O", 0.5053, 0.2922, 0.8205], ["O", 0.2616, 0.776, 0.8718], ["O", 0.2056, 0.6689, 0.5517], ["O", 0.7752, 0.8472, 0.3149], ["O", 0.3201, 0.411, 0.8278], ["O", 0.2823, 0.4667, 0.4034], ["Ta", 0.9263, 0.2233, 0.8178], ["N", 0.3328, 0.6575, 0.7821], ["O", 0.7385, 0.6951, 0.5163], ["O", 0.757, 0.9674, 0.6814], ["O", 0.5752, 0.032, 0.7703], ["Al", 0.205, 0.2766, 0.8747], ["O", 0.6122, 0.4823, 0.6368], ["O", 0.427, 0.6619, 0.5729], ["N", 0.0086, 0.7813, 0.5545], ["O", 0.6739, 0.281, 0.4647], ["Al", 0.0881, 0.5011, 0.6515], ["Ta", 0.4289, 0.3756, 0.7683], ["Al", 0.2501, 0.9168, 0.6693], ["O", 0.1193, 0.5437, 0.8925], ["Al", 0.4696, 0.397, 0.6037], ["O", 0.095, 0.416, 0.7967], ["O", 0.6902, 0.1368, 0.364], ["Ta", 0.2496, 0.2069, 0.4796], ["O", 0.2486, 0.8723, 0.3859], ["O", 0.261, 0.8163, 0.725], ["O", 0.0728, 0.8226, 0.6841], ["Al", 0.1598, 0.8233, 0.8396], ["Ta", 0.4496, 0.5092, 0.4209], ["O", 0.8884, 0.3477, 0.8437], ["O", 0.8949, 0.2063, 0.7466], ["Ta", 0.1404, 0.7363, 0.3458], ["O", 0.4511, 0.8759, 0.588], ["Ta", 0.8952, 0.457, 0.4503], ["O", 0.8567, 0.0679, 0.341], ["Ta", 0.8732, 0.2214, 0.3705], ["O", 0.786, 0.0649, 0.8305], ["O", 0.2731, 0.1771, 0.7846], ["Al", 0.5069, 0.0357, 0.8339], ["Ta", 0.5581, 0.6589, 0.5386], ["O", 0.9599, 0.3462, 0.6648], ["O", 0.3599, 0.0198, 0.8428], ["Al", 0.6902, 0.7028, 0.7718], ["O", 0.829, 0.6602, 0.6273], ["Ta", 0.9388, 0.042, 0.6742], ["Al", 0.8964, 0.666, 0.8236], ["N", 0.5097, 0.6603, 0.464], ["O", 0.5437, 0.1238, 0.5487], ["O", 0.2488, 0.8762, 0.4953], ["Al", 0.2579, 0.4875, 0.7829], ["O", 0.0655, 0.1906, 0.6412], ["O", 0.5407, 0.5268, 0.8968], ["O", 0.6274, 0.9425, 0.277], ["Ta", 0.6845, 0.3287, 0.8276], ["O", 0.2743, 0.1883, 0.8891], ["O", 0.3882, 0.3479, 0.4531], ["Al", 0.3781, 0.7464, 0.8406], ["O", 0.4861, 0.5093, 0.3505], ["O", 0.6816, 0.7402, 0.5987], ["Al", 0.9257, 0.9939, 0.3036], ["Al", 0.1601, 0.0348, 0.7512], ["O", 0.0514, 0.2064, 0.8513], ["Al", 0.6271, 0.8181, 0.6979], ["O", 0.0037, 0.9111, 0.3212], ["Al", 0.7534, 0.641, 0.4572], ["O", 0.7506, 0.7425, 0.7069], ["Ta", 0.8727, 0.8104, 0.5713], ["O", 0.5964, 0.8633, 0.3877], ["O", 0.6667, 0.9005, 0.5261], ["O", 0.6257, 0.5252, 0.4219], ["Al", 0.3283, 0.7141, 0.6042], ["O", 0.2306, 0.7872, 0.628], ["O", 0.8293, 0.7694, 0.4143], ["O", 0.9132, 0.7079, 0.753], ["O", 0.0128, 0.7901, 0.8722], ["O", 0.3339, 0.4023, 0.6278], ["O", 0.747, 0.6007, 0.3204], ["O", 0.98, 0.1982, 0.531], ["O", 0.9525, 0.3084, 0.3098], ["Al", 0.6493, 0.555, 0.8494], ["O", 0.1386, 0.583, 0.352], ["N", 0.2731, 0.6062, 0.664], ["Al", 0.669, 0.6406, 0.6517], ["O", 0.4644, 0.3056, 0.7121], ["O", 0.5305, 0.6481, 0.6786], ["O", 0.4272, 0.2349, 0.6102], ["O", 0.1169, 0.2056, 0.4462], ["O", 0.1485, 0.9022, 0.7856], ["O", 0.7357, 0.1242, 0.5382], ["O", 0.4972, 0.8506, 0.6965], ["O", 0.595, 0.3365, 0.3534], ["O", 0.7725, 0.7131, 0.8299], ["O", 0.325, 0.7014, 0.4239], ["O", 0.4123, 0.6594, 0.8882], ["O", 0.6431, 0.8203, 0.7698], ["Al", 0.1736, 0.3061, 0.5993], ["Ta", 0.8106, 0.4977, 0.617], ["Al", 0.3985, 0.1696, 0.6749], ["Al", 0.3999, 0.117, 0.565], ["Ta", 0.3074, 0.9948, 0.4423], ["N", 0.8977, 0.3733, 0.5126], ["Al", 0.0369, 0.5001, 0.8337], ["Al", 0.3475, 0.1558, 0.8401], ["N", 0.0461, 0.6478, 0.812], ["O", 0.7148, 0.3786, 0.5684], ["O", 0.2496, 0.402, 0.918], ["O", 0.5175, 0.8964, 0.8472], ["Al", 0.0348, 0.2771, 0.4692], ["O", 0.157, 0.4345, 0.4902], ["N", 0.9274, 0.9091, 0.6336], ["O", 0.5036, 0.4895, 0.547], ["O", 0.8226, 0.3592, 0.3863], ["Ta", 0.8594, 0.7609, 0.3463], ["O", 0.0478, 0.5718, 0.704], ["O", 0.6212, 0.1757, 0.8642], ["O", 0.1269, 0.4262, 0.5916], ["Ta", 0.8151, 0.2792, 0.703], ["O", 0.2009, 0.0549, 0.4311], ["N", 0.767, 0.5005, 0.8495], ["H", 0.0589, 0.068, 0.2356], ["H", 0.1524, 0.8497, 0.2624], ["H", 0.5816, 0.9867, 0.2779], ["H", 0.0084, 0.3985, 0.31], ["H", 0.4817, 0.7134, 0.9106], ["H", 0.9953, 0.8543, 0.8839], ["H", 0.1545, 0.4935, 0.9057], ["H", 0.2035, 0.6875, 0.8865]]}, "structure_after_r2scan": {"lattice_angstrom": [[12.271, 0.0, 0.0], [-6.135, 10.627, 0.0], [0.0, 0.0, 25.948]], "sites_fractional": [["Mo", 0.2473, 0.7321, 0.0802], ["Te", 0.9093, 0.3964, 0.0091], ["Te", 0.9109, 0.3965, 0.1487], ["Mo", 0.4096, 0.0626, 0.0798], ["Te", 0.0785, 0.7302, 0.0109], ["Te", 0.0772, 0.7302, 0.1476], ["Mo", 0.2447, 0.2292, 0.0789], ["Te", 0.9112, 0.8966, 0.0097], ["Te", 0.9091, 0.8953, 0.1486], ["Mo", 0.4099, 0.5623, 0.0798], ["Te", 0.0755, 0.2284, 0.0104], ["Te", 0.0777, 0.2325, 0.1468], ["Mo", 0.5785, 0.8995, 0.0799], ["Te", 0.2457, 0.5664, 0.011], ["Te", 0.2439, 0.5631, 0.1492], ["Mo", 0.5791, 0.3983, 0.0799], ["Te", 0.244, 0.0621, 0.0097], ["Te", 0.2433, 0.0637, 0.1491], ["Mo", 0.7451, 0.7288, 0.0788], ["Te", 0.4119, 0.3957, 0.0111], ["Te", 0.4105, 0.3958, 0.149], ["Mo", 0.9082, 0.0614, 0.0795], ["Te", 0.5771, 0.731, 0.011], ["Te", 0.5785, 0.7305, 0.1485], ["Mo", 0.7454, 0.2295, 0.0794], ["Te", 0.4118, 0.8981, 0.0102], ["Te", 0.4127, 0.8986, 0.1498], ["Mo", 0.9088, 0.5615, 0.0792], ["Te", 0.5773, 0.2302, 0.0106], ["Te", 0.5783, 0.23, 0.1486], ["Mo", 0.0774, 0.8981, 0.0795], ["Te", 0.744, 0.5625, 0.0092], ["Te", 0.7446, 0.5639, 0.1492], ["Mo", 0.0773, 0.3994, 0.0784], ["Te", 0.7439, 0.0635, 0.0096], ["Te", 0.7452, 0.0641, 0.1498], ["O", 0.3459, 0.1201, 0.4985], ["Al", 0.6333, 0.9358, 0.8027], ["O", 0.8228, 0.5453, 0.4578], ["Al", 0.668, 0.9071, 0.3305], ["O", 0.1975, 0.7658, 0.2736], ["O", 0.8448, 0.1071, 0.4401], ["O", 0.9845, 0.0917, 0.2523], ["Ta", 0.6113, 0.2225, 0.3951], ["O", 0.4192, 0.0323, 0.6758], ["N", 0.5656, 0.5248, 0.7812], ["Ta", 0.5503, 0.9613, 0.537], ["Al", 0.3293, 0.7157, 0.72], ["O", 0.2126, 0.2394, 0.5451], ["N", 0.9865, 0.9809, 0.7303], ["O", 0.2566, 0.9816, 0.5862], ["O", 0.7748, 0.403, 0.6774], ["Ta", 0.1666, 0.812, 0.5608], ["Al", 0.6021, 0.4795, 0.3527], ["Al", 0.4805, 0.7828, 0.4344], ["O", 0.7251, 0.2994, 0.7638], ["Al", 0.7031, 0.2499, 0.5297], ["O", 0.8981, 0.9397, 0.5234], ["Al", 0.3832, 0.4918, 0.8888], ["Ta", 0.0667, 0.7011, 0.7423], ["O", 0.3144, 0.4284, 0.7312], ["O", 0.9917, 0.3399, 0.4181], ["Ta", 0.83, 0.0437, 0.5071], ["O", 0.9706, 0.6868, 0.3395], ["O", 0.2331, 0.0474, 0.6907], ["O", 0.6732, 0.129, 0.6736], ["O", 0.4803, 0.9053, 0.473], ["Al", 0.5341, 0.0045, 0.7022], ["Ta", 0.1775, 0.5414, 0.4237], ["Al", 0.3599, 0.52, 0.6714], ["Ta", 0.0567, 0.4893, 0.5381], ["N", 0.0551, 0.5664, 0.466], ["O", 0.9675, 0.5163, 0.6024], ["O", 0.4455, 0.088, 0.4078], ["Al", 0.9219, 0.8127, 0.6989], ["O", 0.494, 0.2824, 0.8196], ["O", 0.2488, 0.7671, 0.8698], ["O", 0.1971, 0.6613, 0.5531], ["O", 0.7619, 0.8378, 0.3091], ["O", 0.3103, 0.3997, 0.8275], ["O", 0.2672, 0.4587, 0.4047], ["Ta", 0.9132, 0.2101, 0.8193], ["N", 0.3201, 0.6439, 0.7829], ["O", 0.7311, 0.686, 0.5131], ["O", 0.7486, 0.9565, 0.6799], ["O", 0.5603, 0.0206, 0.7712], ["Al", 0.1922, 0.2664, 0.876], ["O", 0.6059, 0.4744, 0.6354], ["O", 0.421, 0.6546, 0.573], ["N", 0.9985, 0.767, 0.5538], ["O", 0.6643, 0.2679, 0.4639], ["Al", 0.0784, 0.4916, 0.6527], ["Ta", 0.422, 0.3683, 0.7679], ["Al", 0.2392, 0.9037, 0.6731], ["O", 0.1084, 0.5346, 0.8921], ["Al", 0.4614, 0.3885, 0.603], ["O", 0.0811, 0.4013, 0.7981], ["O", 0.6724, 0.1229, 0.3634], ["Ta", 0.2377, 0.1963, 0.4792], ["O", 0.2209, 0.8585, 0.3838], ["O", 0.2528, 0.8058, 0.7265], ["O", 0.0643, 0.8115, 0.6844], ["Al", 0.1756, 0.8501, 0.8417], ["Ta", 0.4356, 0.4982, 0.4205], ["O", 0.8706, 0.333, 0.8444], ["O", 0.8818, 0.1937, 0.748], ["Ta", 0.1316, 0.723, 0.3394], ["O", 0.4442, 0.8678, 0.5884], ["Ta", 0.884, 0.4386, 0.4495], ["O", 0.8319, 0.0517, 0.3396], ["Ta", 0.8554, 0.2045, 0.3725], ["O", 0.7709, 0.0533, 0.8318], ["O", 0.2633, 0.1667, 0.7834], ["Al", 0.4913, 0.0226, 0.8352], ["Ta", 0.5503, 0.6509, 0.5378], ["O", 0.9504, 0.3359, 0.6663], ["O", 0.339, 0.0045, 0.8438], ["Al", 0.6871, 0.6955, 0.772], ["O", 0.8228, 0.6533, 0.6292], ["Ta", 0.9302, 0.0331, 0.6727], ["Al", 0.8915, 0.66, 0.8251], ["N", 0.4957, 0.6499, 0.464], ["O", 0.5355, 0.115, 0.5477], ["O", 0.2402, 0.8649, 0.4934], ["Al", 0.2447, 0.4735, 0.7834], ["O", 0.0588, 0.1829, 0.6411], ["O", 0.5316, 0.5162, 0.8952], ["O", 0.6047, 0.9254, 0.2746], ["Ta", 0.6787, 0.3184, 0.8291], ["O", 0.2609, 0.1769, 0.8881], ["O", 0.3764, 0.3375, 0.4524], ["Al", 0.3645, 0.7324, 0.8418], ["O", 0.4661, 0.4929, 0.3502], ["O", 0.6757, 0.729, 0.597], ["Al", 0.9119, 0.9897, 0.3015], ["Al", 0.1496, 0.0268, 0.7496], ["O", 0.0387, 0.1924, 0.8513], ["Al", 0.6191, 0.8091, 0.6983], ["O", 0.9905, 0.9108, 0.3214], ["Al", 0.7477, 0.632, 0.4538], ["O", 0.7424, 0.735, 0.7062], ["Ta", 0.8655, 0.8011, 0.5698], ["O", 0.5819, 0.844, 0.3845], ["O", 0.6596, 0.89, 0.5272], ["O", 0.613, 0.5203, 0.4206], ["Al", 0.3207, 0.7068, 0.6045], ["O", 0.2277, 0.7863, 0.6277], ["O", 0.8259, 0.7574, 0.4097], ["O", 0.9043, 0.7015, 0.7533], ["O", 0.0176, 0.7927, 0.8706], ["O", 0.3265, 0.3949, 0.6272], ["O", 0.7268, 0.5915, 0.3175], ["O", 0.9705, 0.1908, 0.5291], ["O", 0.954, 0.2947, 0.3158], ["Al", 0.6415, 0.5448, 0.8493], ["O", 0.1171, 0.5668, 0.3573], ["N", 0.2646, 0.5977, 0.6642], ["Al", 0.6623, 0.6331, 0.6513], ["O", 0.4511, 0.2974, 0.7099], ["O", 0.5228, 0.6395, 0.6773], ["O", 0.4186, 0.2264, 0.6084], ["O", 0.1107, 0.2034, 0.4439], ["O", 0.141, 0.8946, 0.7829], ["O", 0.7279, 0.1144, 0.5372], ["O", 0.488, 0.8407, 0.6977], ["O", 0.581, 0.3272, 0.3542], ["O", 0.7654, 0.7029, 0.8307], ["O", 0.3139, 0.6992, 0.4238], ["O", 0.4038, 0.649, 0.8886], ["O", 0.6362, 0.8114, 0.7701], ["Al", 0.1655, 0.2992, 0.5993], ["Ta", 0.7953, 0.4867, 0.6178], ["Al", 0.3868, 0.1598, 0.6731], ["Al", 0.392, 0.1109, 0.5616], ["Ta", 0.2871, 0.9803, 0.4397], ["N", 0.8834, 0.3653, 0.515], ["Al", 0.0224, 0.4862, 0.8348], ["Al", 0.3377, 0.1504, 0.8395], ["N", 0.0271, 0.6293, 0.8114], ["O", 0.7013, 0.3674, 0.5689], ["O", 0.2394, 0.3934, 0.9179], ["O", 0.5022, 0.8841, 0.8472], ["Al", 0.037, 0.2771, 0.4713], ["O", 0.1512, 0.4326, 0.4925], ["N", 0.9214, 0.9014, 0.6313], ["O", 0.4962, 0.4815, 0.5463], ["O", 0.8066, 0.3425, 0.3847], ["Ta", 0.8478, 0.7532, 0.3405], ["O", 0.0405, 0.564, 0.7044], ["O", 0.6004, 0.1627, 0.8653], ["O", 0.1155, 0.4166, 0.5925], ["Ta", 0.8043, 0.2677, 0.7038], ["O", 0.178, 0.0396, 0.4337], ["N", 0.7575, 0.4896, 0.849], ["H", 0.06, 0.0959, 0.2396], ["H", 0.1657, 0.7604, 0.2384], ["H", 0.5549, 0.9654, 0.2746], ["H", 0.0141, 0.3842, 0.317], ["H", 0.4681, 0.7023, 0.9134], ["H", 0.9944, 0.847, 0.8886], ["H", 0.1441, 0.4876, 0.9081], ["H", 0.1858, 0.6802, 0.8843]]}, "definitions": "The barrier for holes is the channel's valence edge less the insulator's, and that for electrons is the insulator's conduction edge less the channel's. By our own rule, the glass's valence edge passes over one filled level for every 20 anions, which in oxides usually puts it 0.2 to 0.7 eV under the highest, and with nitrogen can put it further. Its conduction edge passes over up to as many empty levels that are spread over fewer than ten atoms.", "run_times": ["r²SCAN and HSE06 on the channel in our DFT code, 2 runs (3 to 12 atoms): 17 to 235 s each on 16 vCPUs (AMD EPYC, Intel Xeon).", "melt, quench and vibrations of the glass with PET-MAD, 6 runs (112 atoms): 1,071 to 1,195 s each on 4 vCPUs (Intel Xeon).", "r²SCAN relaxation of the glass in our DFT code, 6 runs (112 atoms): 168 to 369 s each on 16 vCPUs (AMD EPYC, Intel Xeon).", "levels of the glass in our DFT code, once with HSE06 and twice with dielectric-dependent PBE0, 6 runs (112 atoms): 182 to 324 s each on 16 vCPUs (AMD EPYC).", "melt and quench of the film with PET-MAD, 16 runs (166 atoms): 1,031 to 3,169 s each on 4 vCPUs (AMD EPYC, Intel Xeon).", "relaxation of the sheet on the film with PET-MAD and D3, 16 runs (202 atoms): 475 to 1,408 s each on 4 vCPUs (AMD EPYC, Intel Xeon).", "r²SCAN+rVV10 relaxation of the stack in our DFT code, 16 runs (202 atoms): 98 to 192 s each on 16 vCPUs (AMD EPYC, Intel Xeon)."]}